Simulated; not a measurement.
{"formula": "Ti7VN8", "space_group": "Fm-3m", "property": "pair of antisites", "of": {"defect": "Ti and V on each other's sites", "charge": 0}, "method": {"name": "r²SCAN supercell, relaxed in a fixed cell", "program": "dft", "known_error": "It wasn't checked against measurement; in seven tests a larger cell changed it by up to 0.34 eV, and may change it by more where the two atoms aren't neighbours or leave their sites."}, "notes": ["Two nearby atoms of unlike elements, from among Ti and V, were exchanged in a ferrimagnetic supercell of 96 atoms that repeats every 10.4 Å, and all atoms were relaxed in the fixed cell.", "An element's sites are numbered in the order in which the structure lists them.", "The remaining notes are on the crystal's structure and ground state.", "r²SCAN can give a metal moments that are too large, or that the real one lacks, and can choose the wrong order."], "structure": {"cell": {"a": 8.452}, "sites": [["Ti", "4a", 0, 0, 0], ["Ti", "24d", 0, 0.25, 0.25], ["V", "4b", 0.5, 0.5, 0.5], ["N", "8c", 0.25, 0.25, 0.25], ["N", "24e", 0.249, 0, 0]], "relaxed_in": "r²SCAN", "starting_structure": "an ordered model of a disordered alloy, made by putting other elements into a structure from the Materials Project or the Crystallography Open Database and relaxing it with the learned potential PET-OMat"}, "values": {"energy_to_exchange_two_nearby_atoms_eV": 0.05}, "ground_state": {"method": "r²SCAN", "program": "dft", "energy_above_hull_meV_per_atom": 5, "magnetic_order": "ferrimagnetic"}, "notes_on_the_results": {"notes": ["The cheapest pair is Ti1–V (4.23 Å), whose exchange takes 0.05 eV.", "The mean distance to the atoms that were nearest to each site goes from 2.10 to 2.11 Å with V on Ti1's site (6 N) and from 2.12 to 2.11 Å with Ti on V's site (6 N).", "The exchanged atoms' moments: V −1.5 μB, against +1.4 on its own site. Each is counted in a sphere whose size follows the atom's shortest bond, so part of a change can come from that. It changes the crystal's net moment by −2.39 μB.", "A learned potential (PET-OMat) gave DFT its first guesses, and found no other low minimum by pushing the atoms around this pair, leaving aside any in which it goes back. Also relaxed: Ti2–V (2.99 Å), 0.16 eV higher. That comparison is only on the relaxation's coarser k-points."]}, "run_times": {"this_property": ["The learned potential PET-OMat, relaxations of a supercell with an antisite pair (96 atoms, 2 defect positions): 48 s on 16 vCPUs (AMD EPYC).", "r²SCAN relaxation in a fixed cell, 4 runs (96 atoms, 3×3×3 k-mesh, spin-polarised): from 4.0 min (4 steps) to 4.8 min (5 steps) on 16 vCPUs (AMD EPYC), summing to 18 min.", "r²SCAN single point, 7 runs (spin-polarised): from 74 s (16 atoms, 1,080 k-points) to 3.5 min (96 atoms, 3×3×3 k-mesh) on 16 vCPUs, summing to 17 min.", "r²SCAN single point (16 atoms, 162 k-points, spin-polarised): 43 s on 4 vCPUs (AMD EPYC).", "r²SCAN single point (96 atoms, 180 k-points, spin-polarised): 9.7 min on 32 vCPUs (AMD EPYC).", "Together these used 15 vCPU-hours.", "Its runs, timed or not, include those on the perfect crystal."]}}